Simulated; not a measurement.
{"formula": "MgZnRhO4", "space_group": "Imma", "property": "altermagnetism and spin splitting", "method": {"name": "r²SCAN", "program": "The DFT code and BoltzTraP2 26.3.1", "known_error": "Its classing of a given order agreed with a second analysis for all 137 antiferromagnets in our tests, and r²SCAN overstated the largest splitting by 40% in the one metal that we set against photoemission (Yang et al., arXiv:2405.12575)."}, "notes": ["These values belong to the calculated collinear order, which may well not be the real one, and another order would have others.", "A mean splitting is over a k-mesh with points where symmetry allows no splitting, which in our tests made it typically 5% too low, and can hide most of a small one.", "The remaining notes are on the crystal's structure and ground state.", "Without a U, r²SCAN can turn an insulating oxide or halide with moments into a metal.", "r²SCAN can give a metal moments that are too large, or that the real one lacks, and can choose the wrong order."], "caution": "The crystal's structure or ground state is in some doubt; see the notes after the results.", "structure": {"cell": {"a": 5.886, "b": 6.082, "c": 8.403}, "sites": [["Mg", "4c", 0.25, 0.25, 0.25], ["Zn", "4e", 0, 0.25, 0.6413], ["Rh", "4a", 0, 0, 0], ["O", "8h", 0, 0.0172, 0.2339], ["O", "8i", 0.2278, 0.25, 0.0025]], "relaxed_in": "r²SCAN", "starting_structure": "a calculated one from the Alexandria database"}, "values": {"is_altermagnet": true, "largest_spin_moment_within_a_sphere_μB": 0.51, "wave_type": "d", "mean_splitting_in_the_top_1_eV_of_filled_states_eV": 0.038, "mean_splitting_in_the_bottom_1_eV_of_empty_states_eV": 0.005, "largest_splitting_in_those_filled_states_eV": 0.221, "largest_spin_polarisation_of_a_current_percent": 20, "is_clearly_below_other_sorts_of_order": false, "best_other_order_less_best_altermagnet_meV_per_magnetic_atom": 3.5}, "ground_state": {"method": "r²SCAN", "program": "dft", "energy_above_hull_meV_per_atom": 15, "magnetic_order": "antiferromagnetic", "kind_of_order_is_decided_in_this_method": false}, "notes_on_the_results": {"notes": ["In the calculated order, spins are opposed in all of the Rh–Rh pairs at 3.04 Å. The real crystal's pattern can be another.", "It is an altermagnet, of d-wave type. No translation or inversion takes one spin's atoms to the other's, but a twofold rotation does. So the two spins' bands are split, with a sign that changes across two surfaces through Γ. Of the orders that were searched, the best that isn't an altermagnet lies within 4 meV per Rh of it, which is too close to rank. An order that alternates from cell to cell is no altermagnet. For each of the 4 distinct ways to double the cell, the one that is most like this order was also run, with no atom moved from this order's own relaxed structure. The lowest of those, which alternates across the (101) planes, lies 5.1 meV per Rh higher. The energy that is given for the best other order counts the lowest of the doubled cells too.", "The splittings leave out spin–orbit coupling, and are between each band and the same band of the other spin at its k-point. The largest splitting found in the top 1 eV of the filled states is 0.22 eV, between −1.18 and −0.96 eV from the Fermi level, at the zone-boundary point k = (0, 0.5, 0.5). Bands are paired in order of energy, which understates a splitting where they cross. By BoltzTraP2, at 300 K and with one relaxation time for both spins, a current is polarised by up to 20%, one way roughly along [0 1 1] and the other way roughly along [0 1 −1]. Here k is in the reciprocal axes of the conventional cell.", "The remaining notes are on the crystal's structure and ground state.", "The magnetic order is undecided, since the lowest states are too close to rank with confidence.", "The ground state leaves out spin–orbit coupling, which is strong on Rh, and can change or remove the moments, and with them the order and any gap."]}, "run_times": {"this_property": ["BoltzTraP2, band interpolation and Boltzmann transport for one spin (14 atoms, 3 bands, 366 irreducible k-points): 3 s on 16 vCPUs (AMD EPYC).", "r²SCAN single point, 5 runs (spin-polarised): from 14 s (14 atoms, 360 k-points) to 50 s (28 atoms, 180 k-points) on 16 vCPUs (AMD EPYC), summing to 2.4 min.", "Together these used 38 vCPU-minutes."]}}